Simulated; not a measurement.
{"formula": "InSiTe3", "space_group": "C2/m", "property": "self-trapping of a carrier as a small polaron", "of": {"carrier": "electron"}, "method": {"name": "r²SCAN+rVV10 supercell at one k-point, searched from several distortions in PBEsol, with the carrier's self-interaction avoided by taking its energy from an orbital of the distorted, neutral cell and its forces from a run with a twentieth of it", "program": "VASP 6.6.1, with our DFT code for the permittivities", "known_error": "In 34 cases in oxides and halides, of which only three were free holes, it agreed with measurement on whether a carrier traps itself."}, "notes": ["A starting distortion around a single atom was calculated for In, and for no other element.", "The values leave out spin–orbit coupling.", "The remaining notes are on the crystal's structure and ground state.", "Without spin–orbit coupling, a narrow gap in r²SCAN+rVV10 of a compound of Sb, Te, Hg or Tl can be too wide as well as too narrow.", "With spin–orbit coupling a gap in r²SCAN+rVV10 is usually too narrow, so it needn't be nearer the real one than the gap without."], "structure": {"cell": {"a": 7.067, "b": 12.245, "c": 7.675, "beta": 107.58}, "sites": [["In", "4g", 0, 0.1669, 0], ["Si", "4i", 0.4477, 0, 0.8418], ["Te", "4i", 0.2461, 0, 0.2591], ["Te", "8j", 0.2449, 0.1696, 0.7413]], "relaxed_in": "r²SCAN+rVV10", "starting_structure": "a calculated one from the Alexandria database"}, "values": {"trapping_energy_eV": 0.0}, "ground_state": {"method": "r²SCAN+rVV10", "program": "our DFT code", "energy_above_hull_meV_per_atom": 0, "magnetic_order": "none"}, "notes_on_the_results": {"notes": ["The supercell has 50 atoms, and its images lie 11.9 Å apart. In that cell, at one mean-value k-point, away from Γ, VASP relaxed four starting distortions with PBEsol, in which none bound the electron, and then the likeliest of them with r²SCAN+rVV10. In r²SCAN+rVV10, at that k-point, the undistorted cell's lowest empty orbital is 50% on Te and 48% on In, counting only what lies within spheres about the atoms, which would miss much of it if it is s-like.", "No self-trapped electron was found. From the likeliest starting structure it spread too far to count as localised in both functionals, even when the forces that it exerts on the atoms were artificially increased. So the trapping energy is given as 0. A large polaron, wider than the cell, isn't ruled out."]}, "run_times": {"this_property": ["Our DFT code, r²SCAN single point, 2 runs (10 atoms): 6 s (30 k-points) and 16 s (135 k-points) on 4 vCPUs (AMD EPYC).", "Our DFT code, r²SCAN single point with band energies (10 atoms, 80 k-points, bands at 131 k-points): 10 s on 16 vCPUs (AMD EPYC).", "Our DFT code, r²SCAN single point with band energies, 2 runs (10 atoms, 80 k-points): 12 s (bands at 35 k-points) and 12 s (bands at 30 k-points) on 4 vCPUs (AMD EPYC).", "Our DFT code, r²SCAN DFPT Γ-point phonons, permittivity and Born charges with their ground state (10 atoms, 80 k-points, 7×7×7 k-mesh for the density and further k-points of its own for the field's response): 2.3 min on 16 vCPUs (AMD EPYC)."]}}